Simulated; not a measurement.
{"series": "Core levels after adsorption of the hydrogen halides on bare W(110)", "what_changes": "the halogen", "about": "These values are gathered from the members' own records, and the series may have further members that aren't given here. A pair of members is compared in the methods that have both. The methods disagree on it if two put it in opposite orders, each by more than any stated margin, and it's otherwise too close to tell if one is within that margin. Signs are counted likewise. A percentage is null where the mean size is within the margin. Agreement between methods doesn't show that they're right.", "quantities": [{"quantity": "shift of the named atom's line from the free molecule's, in eV", "methods_and_checks": ["Plane-wave PAW DFT in VASP 6.6.1, as the difference of total energies with and without a core hole, corrected on a surface for the hole's periodic images. Each functional takes the same structure, which r²SCAN+rVV10 in our DFT code relaxed, mostly from a learned potential's proposal. Each element's binding energies are tied to one measured line, so the functionals' agreement on their size shows little, and it's their changes between members that test them. The runs have a frozen core, and on our test molecules r²SCAN's 2p shifts of Al, Si, P and S were on average 6 to 7% larger than all-electron PySCF's, by up to 0.6 eV, and some metals' were off by as large a share or more. A small shift whose initial- and final-state parts nearly cancel can be off by a larger one. A member with unlike atoms of an element gives the sort that its note names. Unless the quantity names an element, that atom can be of another element from one member to the next, as the one that binds comes first. Outside metals each face has its own zero, its vacuum level, so a change of binding energy between faces includes that of their potentials, and spectra wouldn't show it as it stands. Members can differ in their site and coverage, and their own records have the known errors."], "members": [{"member": "HF", "note": "1s of F in HF, bonded to H, and to W of the surface; counted from free HF's F bonded to H; its sort is unchecked against measurements", "r²SCAN": -3.19, "RPBE": -3.47, "PBEsol": -3.21}, {"member": "HCl", "note": "2p3/2 of Cl in HCl, bonded to H, and to W of the surface; counted from free HCl's Cl bonded to H; its sort is unchecked against measurements", "r²SCAN": -1.73, "RPBE": -2.01, "PBEsol": -1.79}, {"member": "HBr", "note": "3d5/2 of Br in HBr, bonded to H, and to 2 W of the surface; counted from free HBr's Br bonded to H; its sort is unchecked against measurements", "r²SCAN": -1.42, "RPBE": -1.67, "PBEsol": -1.46}], "agreement": {"margin": 0.1, "all methods": {"on_each_member's_sign": {"agree": 3, "disagree": 0}, "on_each_pair's_order": {"agree": 3, "disagree": 0}}, "RPBE against r²SCAN": {"on_each_member's_sign": {"agree": 3, "disagree": 0}, "on_each_pair's_order": {"agree": 3, "disagree": 0}, "mean_difference": -0.27, "mean_absolute_difference_as_percent_of_the_mean_size": 12.8, "mean_absolute_difference_in_changes_between_members_as_percent_of_their_mean_size": 1.7}, "PBEsol against r²SCAN": {"on_each_member's_sign": {"agree": 3, "disagree": 0}, "on_each_pair's_order": {"agree": 3, "disagree": 0}, "mean_difference": -0.04, "mean_absolute_difference_as_percent_of_the_mean_size": 1.9, "mean_absolute_difference_in_changes_between_members_as_percent_of_their_mean_size": 2.3}}}, {"quantity": "shift from the substrate's own line, of a surface atom that the species has changed, in eV", "methods_and_checks": ["Plane-wave PAW DFT in VASP 6.6.1, as the difference of total energies with and without a core hole, corrected on a surface for the hole's periodic images. Each functional takes the same structure, which r²SCAN+rVV10 in our DFT code relaxed, mostly from a learned potential's proposal. Each element's binding energies are tied to one measured line, so the functionals' agreement on their size shows little, and it's their changes between members that test them. The runs have a frozen core, and on our test molecules r²SCAN's 2p shifts of Al, Si, P and S were on average 6 to 7% larger than all-electron PySCF's, by up to 0.6 eV, and some metals' were off by as large a share or more. A small shift whose initial- and final-state parts nearly cancel can be off by a larger one. A member with unlike atoms of an element gives the sort that its note names. Unless the quantity names an element, that atom can be of another element from one member to the next, as the one that binds comes first. Outside metals each face has its own zero, its vacuum level, so a change of binding energy between faces includes that of their potentials, and spectra wouldn't show it as it stands. Members can differ in their site and coverage, and their own records have the known errors."], "members": [{"member": "HF", "note": "4f7/2 of surface W bonded to 10 W, and to F of the species; its sort is unchecked against measurements", "r²SCAN": -0.06, "RPBE": -0.06, "PBEsol": -0.05}, {"member": "HCl", "note": "4f7/2 of surface W bonded to 10 W, and to Cl of the species; its sort is unchecked against measurements", "r²SCAN": -0.12, "RPBE": -0.12, "PBEsol": -0.1}, {"member": "HBr", "note": "4f7/2 of surface W bonded to 10 W, and to Br of the species; its sort is unchecked against measurements", "r²SCAN": -0.17, "RPBE": -0.16, "PBEsol": -0.15}], "agreement": {"margin": 0.1, "all methods": {"on_each_member's_sign": {"agree": 1, "disagree": 0, "too_close_to_tell": 2}, "on_each_pair's_order": {"agree": 0, "disagree": 0, "too_close_to_tell": 3}}, "RPBE against r²SCAN": {"on_each_member's_sign": {"agree": 2, "disagree": 0, "too_close_to_tell": 1}, "on_each_pair's_order": {"agree": 0, "disagree": 0, "too_close_to_tell": 3}, "mean_difference": 0.00333, "mean_absolute_difference_as_percent_of_the_mean_size": 2.9, "mean_absolute_difference_in_changes_between_members_as_percent_of_their_mean_size": null}, "PBEsol against r²SCAN": {"on_each_member's_sign": {"agree": 1, "disagree": 0, "too_close_to_tell": 2}, "on_each_pair's_order": {"agree": 0, "disagree": 0, "too_close_to_tell": 3}, "mean_difference": 0.0167, "mean_absolute_difference_as_percent_of_the_mean_size": 14.3, "mean_absolute_difference_in_changes_between_members_as_percent_of_their_mean_size": null}}}]}